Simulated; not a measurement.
{"formula": "KLuCoO3", "space_group": "Cmcm", "property": "band gap", "method": {"name": "HSE06, without phonons or spin–orbit coupling", "program": "dft", "known_error": "In our tests on 44 magnetic insulators of 3d metals, HSE06 missed the measured gap, mostly an edge of absorption, by 0.7 eV on average, and was usually too wide."}, "notes": ["Whether the gap is direct is judged in the zone of the magnetic cell, which is twice as large as the crystal's primitive cell and folds its bands.", "Excitations within a partly filled d shell can absorb light far below this gap.", "The remaining notes are on the crystal's structure and ground state.", "r²SCAN+U can choose the wrong magnetic order, or give one to a crystal that really has none."], "values": {"band_gap_eV": 3.54, "gap_type": "direct", "least_direct_gap_eV": 3.54, "sizes_of_the_largest_moments_within_atomic_spheres_μB": {"Co": 2.39}}, "structure": {"cell": {"a": 3.453, "b": 12.22, "c": 8.942}, "sites": [["K", "4c", 0, 0.2825, 0.25], ["Lu", "4a", 0, 0, 0], ["Co", "4c", 0, 0.5548, 0.25], ["O", "4c", 0, 0.9657, 0.25], ["O", "8f", 0, 0.3892, 0.5507]], "relaxed_in": "r²SCAN+U (U = 2.3 eV on Co)", "starting_structure": "a calculated one from the Open Quantum Materials Database"}, "ground_state": {"method": "r²SCAN+U", "program": "dft", "energy_above_hull_meV_per_atom": 120, "band_gap_eV": 2.44, "magnetic_order": "antiferromagnetic"}, "run_times": {"this_property": ["HSE06 single point with band energies (24 atoms, 20 k-points, bands at 9 k-points, spin-polarised): 86 s on 16 vCPUs (Intel Xeon)."]}}